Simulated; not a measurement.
{"formula": "Nb2Se9", "space_group": "P-1", "property": "point defect", "of": {"defect": "P on Se's site", "site": ["Se", "2i", 0.0759, 0.8405, 0.1747]}, "method": {"name": "r²SCAN+rVV10 supercell at one k-point, searched from several starting structures in PBEsol, corrected for its size, and set against HSE06's band edges", "program": "VASP 6.6.1, with our DFT code for the band edges and the permittivity, our DFT code for the search for higher spins, and pydefect 0.10.1 for the correction", "known_error": "Twenty-four acceptors' levels were 0.26 eV from measured ones on average, and mostly too deep; formation energies were 0.5 eV off for Schottky and Frenkel pairs, nearly all in halides, and a like calculation of neutral oxygen vacancies was 0.8 eV off."}, "notes": ["Only the nearest neighbours are listed, so longer bonds may be left out."], "caution": "The crystal's structure or ground state is in some doubt; see the notes after the results.", "values": {"host_band_gap_eV": 1.48, "stable_charges": null, "transition_levels": [{"charges": "+1/0", "above_valence_band_eV": null, "below_conduction_band_eV": null}, {"charges": "0/-1", "above_valence_band_eV": 0.83, "below_conduction_band_eV": 0.65}], "formation_energy_with_fermi_level_at_valence_band_top_eV": {"+1": null, "0": 1.01, "-1": 1.84}, "formation_energy_with_fermi_level_in_mid_gap_eV": 1.01, "growth_for_these_energies": {"favours_the_defect": "most", "chemical_potentials_from_elements_at_0_K_eV": {"P": -0.18, "Se": -0.02}, "in_equilibrium_with": ["solid NbSe₃ from the Materials Project", "solid Nb₂PSe₁₀ (structure by analogy)"]}, "unpaired_electrons": {"+1": null, "0": 1, "-1": 0}, "capture_of_a_carrier": {"charge_before": -1, "captures": "hole", "zero_phonon_line_eV": 0.83, "relaxation_energy_eV": 0.22, "mean_phonon_energy_meV": 28, "huang_rhys_factor": null, "classical_barrier_to_nonradiative_capture_eV": null, "emission_peak_if_radiative_eV": 0.61, "emission_width_at_300_K_eV": 0.26}}, "structure": {"cell": {"a": 8.213, "b": 8.351, "c": 8.464, "alpha": 98.83, "beta": 94.66, "gamma": 91.96}, "sites": [["Nb", "2i", 0.0838, 0.1375, 0.1023], ["Nb", "2i", 0.4109, 0.4022, 0.3626], ["Se", "2i", 0.0515, 0.5936, 0.7793], ["Se", "2i", 0.0759, 0.8405, 0.1747], ["Se", "2i", 0.1089, 0.2878, 0.4146], ["Se", "2i", 0.1666, 0.0258, 0.8104], ["Se", "2i", 0.2303, 0.4265, 0.0884], ["Se", "2i", 0.311, 0.6824, 0.5046], ["Se", "2i", 0.4046, 0.0954, 0.1913], ["Se", "2i", 0.4646, 0.3039, 0.6445], ["Se", "2i", 0.4734, 0.6889, 0.917]], "relaxed_in": "r²SCAN+rVV10", "starting_structure": "a calculated one from the Materials Project"}, "ground_state": {"method": "r²SCAN+rVV10", "program": "our DFT code", "energy_above_hull_meV_per_atom": 0, "magnetic_order": "none"}, "notes_on_the_results": {"notes": ["Charges from +1 to −1 were calculated, in a supercell of 66 atoms whose images lie 11.9 Å apart. There, at one mean-value k-point, away from Γ, VASP relaxed eight defect structures with PBEsol, and then, with r²SCAN+rVV10, the best at each charge that the defect held. A relaxation stops, often at its first step in the second functional, once it is predicted to gain under 4 meV more in the first or 8 meV in the second, and that gain is counted. One that runs out of steps may have up to 50 meV left. The size correction (after Kumagai and Oba) uses a static permittivity of 7 to 22 by axis. Of three sites it is on the one that is lowest at a charge of −1, by 0.03 and 0.14 eV in PBEsol. Its other charges were started only there, and on another site its levels may differ. Of the nine sites that Se has, only three were calculated.", "Aligned by the mean electrostatic potential, HSE06's valence-band top lies 0.30 eV below r²SCAN+rVV10's, and its conduction-band bottom 0.30 eV above r²SCAN+rVV10's, whose gap is 0.89 eV with the supercell's settings. Unless it is said below, a deep level stays put while those edges move, so its depth changes by that edge's shift.", "At a charge of −1, it has 1 Se at 2.23 Å and 2 Nb at 2.52 to 2.57 Å, where Se had 1 Se at 2.32 Å and 2 Nb at 2.64 Å. At a charge of 0, with one unpaired electron and 87% of the atoms' spin on two Nb, it has 1 Se at 2.24 Å and 2 Nb at 2.50 to 2.57 Å, where Se had 1 Se at 2.32 Å and 2 Nb at 2.64 Å. At a charge of +1, it has 1 Se at 2.25 Å and 2 Nb at 2.48 to 2.60 Å, where Se had 1 Se at 2.32 Å and 2 Nb at 2.64 Å.", "Where a closed shell's last filled and first empty orbitals lay close in energy and were at least partly localised, our DFT code relaxed it in r²SCAN+rVV10 both without spin and as a triplet. For the charge of +1, where they lay 0.22 eV apart, the triplet puts a hole into the valence band, and so isn't counted as a state of the defect; its total energy is 0.09 eV lower than the closed shell's. With the true, wider gap the defect might hold such a triplet, so the spin at +1 is unsure in r²SCAN+rVV10. No state with opposed spins and no net moment was sought.", "At a charge of −1 the defect can capture a hole from the valence-band top, which frees 0.83 eV. The atoms then move, by 2.3 amu^½ Å in mass-weighted distance, and give 0.22 eV to phonons, so the emission peaks at 0.61 eV. Of that relaxation, 0.05 eV is the correction for the cell's size, mostly for the ions' polarisation beyond it. The motion and its forces are only those within the cell. By the forces that set off that motion, the phonons' mean energy is 28 meV. That makes the band 0.18 eV wide at half its height in the cold, and 0.26 eV at 300 K. The classical barrier to capture and the Huang–Rhys factor are too sensitive to the small forces that were left on the initial structure to be given. Any error in HSE06's gap passes into these energies. Stiff modes rule the phonons' mean energy, so a Huang–Rhys factor made from it would be a lower bound. In our tests in GaN, this method's emission peaks were 0.15 to 0.9 eV too low.", "This method gives each carrier all of its band edge's move from r²SCAN to HSE06, or none of it, though a carrier may really take a part. Carriers that several atoms near the defect share are given none, which may leave the calculated state too low at a charge of +1 and 0. So the energy at a charge of +1 turns on that, and isn't settled. That leaves the list of stable charges and the level (+1/0) unsettled.", "With two or more holes, this defect may have a lower structure than the search found, since the atoms around it can then bond or move in more ways than were tried. So the values that this is likeliest to change aren't given, and the others are for the structures that were found.", "The remaining notes are on the crystal's structure and ground state.", "At its size, the gap in r²SCAN+rVV10 is typically 20 to 40% too narrow, by our tests, and can be under half the real one."]}, "run_times": {"this_property": ["Our DFT code, r²SCAN single point, 2 runs (22 atoms): 9 s (3×3×3 k-mesh) and 18 s (80 k-points) on 16 vCPUs (AMD EPYC).", "Our DFT code, r²SCAN single point with band energies, 4 runs (22 atoms): from 10 s (36 k-points, bands at 4 k-points) to 52 s (48 k-points, bands at 151 k-points) on 16 vCPUs (AMD EPYC), summing to 1.9 min.", "Our DFT code, HSE06 single point with band energies (22 atoms, 24 k-points, bands at 3 k-points): 6.0 min on 32 vCPUs (AMD EPYC).", "Our DFT code, r²SCAN DFPT Γ-point phonons, permittivity and Born charges with their ground state (22 atoms, 48 k-points, further k-points of its own for the field's response): 6.9 min on 16 vCPUs (AMD EPYC).", "pydefect, finite-size charge corrections, 10 runs: 2 to 5 s each on 4 vCPUs (AMD EPYC), summing to 25 s.", "Our DFT code, r²SCAN+rVV10 relaxation of a supercell's atoms, to compare its spins, 2 runs (66 atoms, 1 k-point): 3.5 min (3 steps) and 17 min (spin-polarised, 7 steps) on 4 vCPUs (Intel Xeon).", "Its runs, timed or not, include those on the perfect crystal, and any on an element, but not those behind its hull of competing phases."]}}